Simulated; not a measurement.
{"formula": "As2Se2S", "space_group": "C2/m", "property": "self-trapping of a carrier as a small polaron", "of": {"carrier": "electron"}, "method": {"name": "r²SCAN+rVV10 supercell at one k-point, searched from several distortions in PBEsol, with the carrier's self-interaction avoided by taking its energy from an orbital of the distorted, neutral cell and its forces from a run with a twentieth of it", "program": "VASP 6.6.1, with our DFT code for the permittivities", "known_error": "In 34 cases in oxides and halides, of which only three were free holes, it agreed with measurement on whether a carrier traps itself."}, "notes": ["A starting distortion around a single atom was calculated for As, and for no other element.", "Only a few of the crystal's bonds and sites were distorted, so a trap elsewhere isn't ruled out."], "caution": "The crystal's structure or ground state is in some doubt; see the notes after the results.", "values": {"trapping_energy_eV": 0.0}, "structure": {"cell": {"a": 13.73, "b": 3.672, "c": 9.455, "beta": 95.85}, "sites": [["As", "4i", 0.1076, 0, 0.4223], ["As", "4i", 0.2938, 0, 0.8689], ["Se", "4i", 0.2672, 0, 0.3302], ["Se", "4i", 0.4758, 0, 0.7204], ["S", "4i", 0.1431, 0, 0.9568]], "relaxed_in": "r²SCAN+rVV10", "starting_structure": "a calculated one, made by putting other elements into a structure from the Materials Project or the Crystallography Open Database and relaxing it with the learned potential PET-OMat"}, "ground_state": {"method": "r²SCAN+rVV10", "program": "our DFT code", "energy_above_hull_meV_per_atom": 36, "magnetic_order": "none"}, "notes_on_the_results": {"notes": ["The supercell has 50 atoms, and its images lie 9.5 Å apart. In that cell, at one mean-value k-point, away from Γ, VASP relaxed three starting distortions with PBEsol, in which none bound the electron, and then the likeliest of them with r²SCAN+rVV10. In r²SCAN+rVV10, at that k-point, the undistorted cell's lowest empty orbital is 54% on As, 40% on Se and 6% on S, counting only what lies within spheres about the atoms, which would miss much of it if it is s-like.", "No self-trapped electron was found. From the likeliest starting structure it spread too far to count as localised in both functionals, even when the forces that it exerts on the atoms were artificially increased. So the trapping energy is given as 0. A large polaron, wider than the cell, isn't ruled out.", "The remaining notes are on the crystal's structure and ground state.", "Another structure of this formula, one from our own calculations in space group P1, whose strongest bonds, judged by their lengths, form layers, lies 34 meV per atom below the crystal.", "At its size, the gap in r²SCAN+rVV10 is typically 20 to 40% too narrow, by our tests, and can be under half the real one."]}, "run_times": {"this_property": ["Our DFT code, r²SCAN single point, 2 runs (10 atoms): 9 s (40 k-points) and 16 s (160 k-points) on 4 vCPUs (AMD EPYC).", "Our DFT code, r²SCAN single point with band energies (10 atoms, 108 k-points, bands at 159 k-points): 14 s on 16 vCPUs (AMD EPYC).", "Our DFT code, r²SCAN single point with band energies, 3 runs (10 atoms, 108 k-points): from 14 s (bands at 20 k-points) to 19 s (bands at 55 k-points) on 4 vCPUs (AMD EPYC), summing to 47 s.", "Our DFT code, r²SCAN DFPT Γ-point phonons, permittivity and Born charges with their ground state (10 atoms, 108 k-points, 525-point k-mesh for the density and further k-points of its own for the field's response): 4.3 min on 16 vCPUs (AMD EPYC).", "Our DFT code, r²SCAN DFPT Γ-point phonons with their ground state (10 atoms, 432 k-points): 2.0 min on 16 vCPUs (AMD EPYC)."]}}